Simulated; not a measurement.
{"series": "BOC(CF3)(CHC(CF3)(O))* → hfac* + B* (hfac is hexafluoroacetylacetonate, C5HO2F6), on the clean faces of conductors", "what_changes": "the face", "about": "These values are gathered from the members' own records, and the series may have further members that aren't given here. A pair of members is compared in the methods that have both. The methods disagree on it if two put it in opposite orders, each by more than any stated margin, and it's otherwise too close to tell if one is within that margin. Signs are counted likewise. A percentage is null where the mean size is within the margin. Agreement between methods doesn't show that they're right.", "quantities": [{"quantity": "the reaction's energy, in eV", "methods_and_checks": ["Plane-wave PAW DFT. rev-vdW-DF2 made the structures and vibrations, from starts that learned potentials proposed, and r²SCAN+rVV10, optB88-vdW and RPBE are single points on those structures. optB88-vdW is close kin to rev-vdW-DF2, so their agreement shows little, and RPBE has no dispersion, so it binds large fragments too weakly. A star marks what is adsorbed. Each fragment is alone in its cell on a clean face, where a film that grows is crowded and rough. Energies are electronic, with no zero-point energy unless they say so. Against 9 binding energies of H, O and small molecules on Ru, Rh and Ir, derived from measurements, the mean absolute error was 0.33 eV (29% of the mean size) in rev-vdW-DF2, 0.49 (43%) in r²SCAN+rVV10, 0.33 (29%) in optB88-vdW and 0.29 (25%) in RPBE. In rev-vdW-DF2, all of them were too strong. RPBE's error is mostly that of NH₃ and two alkanes, which it binds too weakly or not at all. In rev-vdW-DF2, 7 differences between them of over 0.2 eV (0.61 on average) were 25% off, and 100% had the right sign. So rev-vdW-DF2 missed our pass mark (0.2 eV and 25%, with differences under 50% off and 85% right in sign). Trends between faces are barely tested. No measured case had a halogen, a precursor or a large ligand, or was on Mo or a compound."], "members": [{"member": "Cu(111)", "rev-vdW-DF2": 1.7, "r²SCAN+rVV10": 1.41, "optB88-vdW": 1.7, "RPBE": 1.99}, {"member": "Ir(100)", "rev-vdW-DF2": -0.03, "r²SCAN+rVV10": -0.13, "optB88-vdW": -0.01, "RPBE": -0.06}, {"member": "Ir(111)", "rev-vdW-DF2": 0.96, "r²SCAN+rVV10": 0.84, "optB88-vdW": 0.97, "RPBE": 0.96}, {"member": "Ir(211)", "rev-vdW-DF2": 0.36, "r²SCAN+rVV10": 0.3, "optB88-vdW": 0.47, "RPBE": -0.08}, {"member": "Rh(100)", "rev-vdW-DF2": 0.15, "r²SCAN+rVV10": 0.06, "optB88-vdW": 0.16, "RPBE": 0.08}, {"member": "Rh(111)", "rev-vdW-DF2": 0.92, "r²SCAN+rVV10": 0.79, "optB88-vdW": 0.93, "RPBE": 0.98}, {"member": "Rh(211)", "rev-vdW-DF2": 0.57, "r²SCAN+rVV10": 0.46, "optB88-vdW": 0.62, "RPBE": 0.56}, {"member": "Ru(0001)", "rev-vdW-DF2": 0.47, "r²SCAN+rVV10": 0.38, "optB88-vdW": 0.48, "RPBE": 0.52}], "agreement": {"margin": 0.05, "all methods but RPBE": {"on_each_member's_sign": {"agree": 7, "disagree": 0, "too_close_to_tell": 1}, "on_each_pair's_order": {"agree": 26, "disagree": 0, "too_close_to_tell": 2}}, "all methods": {"on_each_member's_sign": {"agree": 6, "disagree": 1, "too_close_to_tell": 1}, "on_each_pair's_order": {"agree": 23, "disagree": 1, "too_close_to_tell": 4}}, "r²SCAN+rVV10 against rev-vdW-DF2": {"on_each_member's_sign": {"agree": 7, "disagree": 0, "too_close_to_tell": 1}, "on_each_pair's_order": {"agree": 27, "disagree": 0, "too_close_to_tell": 1}, "mean_difference": -0.124, "mean_absolute_difference_as_percent_of_the_mean_size": 19.2, "mean_absolute_difference_in_changes_between_members_as_percent_of_their_mean_size": 10.6}, "optB88-vdW against rev-vdW-DF2": {"on_each_member's_sign": {"agree": 7, "disagree": 0, "too_close_to_tell": 1}, "on_each_pair's_order": {"agree": 26, "disagree": 0, "too_close_to_tell": 2}, "mean_difference": 0.0275, "mean_absolute_difference_as_percent_of_the_mean_size": 4.3, "mean_absolute_difference_in_changes_between_members_as_percent_of_their_mean_size": 5.6}, "RPBE against rev-vdW-DF2": {"on_each_member's_sign": {"agree": 6, "disagree": 1, "too_close_to_tell": 1}, "on_each_pair's_order": {"agree": 24, "disagree": 1, "too_close_to_tell": 3}, "mean_difference": -0.0187, "mean_absolute_difference_as_percent_of_the_mean_size": 18.4, "mean_absolute_difference_in_changes_between_members_as_percent_of_their_mean_size": 33.5}}}, {"quantity": "the barrier, as the rise from the reactants to the highest of them, the top and the products, in eV", "methods_and_checks": ["Plane-wave PAW DFT. rev-vdW-DF2 made the structures and vibrations, from starts that learned potentials proposed, and r²SCAN+rVV10, optB88-vdW and RPBE are single points on those structures. optB88-vdW is close kin to rev-vdW-DF2, so their agreement shows little, and RPBE has no dispersion, so it binds large fragments too weakly. A star marks what is adsorbed. Each fragment is alone in its cell on a clean face, where a film that grows is crowded and rough. Energies are electronic, with no zero-point energy unless they say so. Against 15 barriers of small molecules on Ru, Rh, Ir and NiAl, derived from measurements (three are those of functionals that match molecular beams, one of them RPBE), the mean absolute error was 0.41 eV (46% of the mean size) in rev-vdW-DF2, 0.50 (55%) in r²SCAN+rVV10, 0.35 (39%) in optB88-vdW and 0.16 (18%) in RPBE. On average rev-vdW-DF2 put the 7 from the gas 0.56 eV (77%) too low, the 5 splittings on the surface 0.29 eV (31%) too low and the 3 recombinations 0.28 eV (22%) too high. In rev-vdW-DF2, 29 differences between them of over 0.2 eV (0.87 on average) were 58% off, and 86% had the right sign. So rev-vdW-DF2 missed our pass mark (0.2 eV and 25%, with differences under 50% off and 85% right in sign). RPBE met it. Trends between faces are barely tested. No measured case had a halogen, a precursor or a large ligand, or was on Mo or a silicide."], "members": [{"member": "Cu(111)", "rev-vdW-DF2": 1.92, "r²SCAN+rVV10": 1.79, "optB88-vdW": 1.9, "RPBE": 2.1}, {"member": "Ir(100)", "rev-vdW-DF2": 1.07, "r²SCAN+rVV10": 1.09, "optB88-vdW": 1.12, "RPBE": 1.06}, {"member": "Ir(111)", "rev-vdW-DF2": 1.66, "r²SCAN+rVV10": 1.71, "optB88-vdW": 1.63, "RPBE": 1.5}, {"member": "Ir(211)", "rev-vdW-DF2": 1.05, "r²SCAN+rVV10": 1.08, "optB88-vdW": 1.16, "RPBE": 1.03}, {"member": "Rh(100)", "rev-vdW-DF2": 1.04, "r²SCAN+rVV10": 1.07, "optB88-vdW": 1.08, "RPBE": 0.98}, {"member": "Rh(111)", "rev-vdW-DF2": 1.54, "r²SCAN+rVV10": 1.52, "optB88-vdW": 1.56, "RPBE": 1.64}, {"member": "Rh(211)", "rev-vdW-DF2": 1.45, "r²SCAN+rVV10": 1.53, "optB88-vdW": 1.45, "RPBE": 1.0}, {"member": "Ru(0001)", "rev-vdW-DF2": 1.18, "r²SCAN+rVV10": 1.22, "optB88-vdW": 1.18, "RPBE": 1.25}], "agreement": {"margin": 0.05, "all methods but RPBE": {"on_each_member's_sign": {"agree": 8, "disagree": 0}, "on_each_pair's_order": {"agree": 23, "disagree": 0, "too_close_to_tell": 5}}, "all methods": {"on_each_member's_sign": {"agree": 8, "disagree": 0}, "on_each_pair's_order": {"agree": 18, "disagree": 3, "too_close_to_tell": 7}}, "r²SCAN+rVV10 against rev-vdW-DF2": {"on_each_member's_sign": {"agree": 8, "disagree": 0}, "on_each_pair's_order": {"agree": 24, "disagree": 0, "too_close_to_tell": 4}, "mean_difference": 0.0125, "mean_absolute_difference_as_percent_of_the_mean_size": 3.7, "mean_absolute_difference_in_changes_between_members_as_percent_of_their_mean_size": 17.3}, "optB88-vdW against rev-vdW-DF2": {"on_each_member's_sign": {"agree": 8, "disagree": 0}, "on_each_pair's_order": {"agree": 24, "disagree": 0, "too_close_to_tell": 4}, "mean_difference": 0.0212, "mean_absolute_difference_as_percent_of_the_mean_size": 2.5, "mean_absolute_difference_in_changes_between_members_as_percent_of_their_mean_size": 13.5}, "RPBE against rev-vdW-DF2": {"on_each_member's_sign": {"agree": 8, "disagree": 0}, "on_each_pair's_order": {"agree": 20, "disagree": 3, "too_close_to_tell": 5}, "mean_difference": -0.0437, "mean_absolute_difference_as_percent_of_the_mean_size": 9.6, "mean_absolute_difference_in_changes_between_members_as_percent_of_their_mean_size": 56.1}}}]}